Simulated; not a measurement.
{"formula": "Pd9PtZn2", "space_group": "P4/mmm", "property": "relaxed structure and formation energy", "method": {"name": "r²SCAN", "program": "dft", "known_error": "On alloys and other crystals with few anions or none in our tests, it missed measured formation enthalpies by 0.05 eV per atom and volumes by 1.5% on average. Its competing phases and elements may have used any of our builds. Put on one zero, their energies agreed within 0.13 meV per atom in nine of ten, but about one magnetic run in fifty ended in another state."}, "notes": ["A learned potential took the relaxation's first steps, and DFT finished it. No distortion of lower symmetry was looked for, except any that an order of spins or orbitals brings, so the crystal may be unstable against one.", "The values with spin–orbit coupling rest on a further run, with no atom moved. All the others leave it out.", "The hull is built from a list of measured and predicted phases of these elements, in the same method. Most of those were relaxed by a learned potential and then loosely by DFT, which in a few left the potential's cell as it was.", "In our tests the cohesive energies of 22 transition metals missed by 0.4 eV per atom on average, and a compound carries its elements' errors in proportion.", "The states at the Fermi level are averaged over about 0.1 eV.", "A label such as Pd1 counts that element's sites, in the structure's order.", "The formation energy is relative to fcc Pd (ferromagnetic in r²SCAN, unlike the real metal; the moments lower that metal by about 10 meV per Pd atom), fcc Pt and hcp Zn.", "Our list of phases has no other structure of this formula, so none was compared."], "structure": {"cell": {"a": 3.871, "c": 11.738}, "sites": [["Pd", "1a", 0, 0, 0], ["Pd", "2e", 0, 0.5, 0.5], ["Pd", "2g", 0, 0, 0.3354], ["Pd", "4i", 0, 0.5, 0.1714], ["Pt", "1c", 0.5, 0.5, 0], ["Zn", "2h", 0.5, 0.5, 0.3355]], "relaxed_in": "r²SCAN", "before_relaxation": {"source": "a calculated one from the Alexandria database", "space_group": "P4/mmm", "cell": {"a": 3.918, "c": 11.816}, "sites": [["Pd", "1a", 0, 0, 0], ["Pd", "2e", 0, 0.5, 0.5], ["Pd", "2g", 0, 0, 0.3348], ["Pd", "4i", 0, 0.5, 0.1707], ["Pt", "1c", 0.5, 0.5, 0], ["Zn", "2h", 0.5, 0.5, 0.336]]}}, "values": {"formation_energy_eV_per_atom": -0.232, "energy_above_hull_meV_per_atom": 23, "cohesive_energy_eV_per_atom": 4.03, "band_gap_eV": 0.0, "states_at_fermi_level_per_eV_per_atom": 1.22, "unenhanced_sommerfeld_coefficient_mJ_per_K2_per_mol_of_atoms": 2.87, "density_g_per_cm3": 12.12, "volume_Å3_per_atom": 14.66, "magnetic_order": "none", "formation_energy_with_spin_orbit_eV_per_atom": -0.233, "band_gap_with_spin_orbit_eV": 0.0, "states_at_fermi_level_with_spin_orbit_per_eV_per_atom": 1.16, "dimensions_of_bonding": 3, "is_polar": false, "nearest_neighbours_Å": {"Pd–Pd": 2.73, "Pd–Zn": 2.73, "Pd–Pt": 2.74}, "neighbours": {"Pd1": "4 Pt at 2.74 Å and 8 Pd at 2.79 Å [cuboctahedron]", "Pd2": "4 Zn at 2.73 Å and 8 Pd (4 at 2.73 and 4 at 2.74 Å) [cuboctahedron]", "Pd3": "8 Pd at 2.73 Å and 4 Zn at 2.74 Å [cuboctahedron]", "Pd4": "8 Pd (2 at 2.73, 4 at 2.74 and 2 at 2.79 Å), 2 Zn at 2.73 Å and 2 Pt at 2.79 Å [cuboctahedron]", "Pt": "12 Pd (4 at 2.74 and 8 at 2.79 Å) [cuboctahedron]", "Zn": "12 Pd (8 at 2.73 and 4 at 2.74 Å) [cuboctahedron]"}, "shortest_distances_of_other_pairs_Å": {"Zn–Zn": 3.86, "Pt–Pt": 3.87, "Pt–Zn": 3.94}, "lowest_mixture_of_other_formulas": [{"formula": "Pd6PtZn", "space_group": "Fm-3m", "share_of_atoms": 0.667, "formation_energy_eV_per_atom": -0.2, "structure_is_by_analogy": true}, {"formula": "Pd2Zn", "space_group": "Pnma", "share_of_atoms": 0.208, "formation_energy_eV_per_atom": -0.48, "structure_is_from": "the Materials Project"}, {"formula": "Pd8Zn", "space_group": "I4/mmm", "share_of_atoms": 0.125, "formation_energy_eV_per_atom": -0.166, "structure_is_from": "OQMD"}], "energy_above_that_mixture_meV_per_atom": 23}, "notes_on_the_results": {"notes": ["The relaxed crystal is itself among the listed phases, one from Alexandria.", "No lower state came from starting with parallel or opposed spins. The first, coarse run had moments, which died in the relaxation."]}, "run_times": {"relaxation_and_ground_state": ["The learned potential PET-MAD, first guess at the structure, which DFT may not use (12 atoms): 18 s on 4 vCPUs (AMD EPYC).", "r²SCAN single point, 18 runs (12 atoms): from 12 s (50 k-points, spin-polarised) to 33 s (243 k-points, spin-polarised, light settings) on 4 vCPUs, summing to 6.5 min.", "r²SCAN single point, 4 runs (12 atoms, 243 k-points, spin-polarised, light settings): 10 to 18 s each on 16 vCPUs (AMD EPYC), summing to 55 s.", "r²SCAN relaxation, 3 runs (12 atoms): from 13 s (486 k-points, 4 steps) to 64 s (256 k-points, spin-polarised, 5 steps) on 16 vCPUs, summing to 1.7 min.", "r²SCAN single point with band energies (12 atoms, 256 k-points, bands at 126 k-points): 26 s on 16 vCPUs (Intel Xeon).", "r²SCAN single point with density of states (12 atoms, 128 k-points, 1,024-point k-mesh for the density of states): 22 s on 4 vCPUs (AMD EPYC).", "r²SCAN+SOC single point with density of states (12 atoms, 128 k-points, 1,024-point k-mesh for the density of states): 28 s on 16 vCPUs (Intel Xeon).", "Together these used 84 vCPU-minutes."]}}